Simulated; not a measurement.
{"formula": "Li2PuAt6", "space_group": "P-31m", "property": "altermagnetism and spin splitting", "method": {"name": "r²SCAN+rVV10", "program": "dft", "known_error": "Its classing of a given order agreed with a second analysis for all 137 antiferromagnets in our tests, so it is as sure as the calculated order and structure."}, "notes": ["These values belong to the calculated collinear order, which may well not be the real one, and another order would have others.", "The values leave out spin–orbit coupling.", "The remaining notes are on the crystal's structure and ground state.", "Nearly all the compounds of At from which the hull is built are copies of like elements' compounds, so a missing competing phase is likelier than usual.", "Spin–orbit coupling, left out unless a result names it, is strong in At. In our r²SCAN tests it raised four astatides' formation energies by 0.2 eV per At atom, lowered KAtF₄'s by as much, and narrowed the astatides' gaps by up to 0.9 eV.", "A partly filled 5f shell has several states in r²SCAN, and a calculation can end in one that is up to 0.1 eV per atom above the lowest, with another gap and another ranking of the magnetic orders.", "The moments on plutonium are the spins alone, without the orbital moment, which opposes the spin and is usually as large or larger. The real moments on plutonium, and their order, may be quite different, or they may vanish. With five 5f electrons plutonium's real moment is about 1 μB at most, and with six it is zero, so a larger spin here doesn't mean a larger real moment.", "The ground state's band edges weren't searched for again with spin–orbit coupling, so its gap with that may be too wide. The ground state's two gaps alone don't show whether spin–orbit coupling has inverted the bands.", "With spin–orbit coupling a gap in r²SCAN+rVV10 is usually too narrow, unless the bands are inverted, so it needn't be nearer the real one than the gap without.", "r²SCAN+rVV10 can choose the wrong magnetic order, or give one to a crystal that really has none."], "caution": "The crystal's structure or ground state is in some doubt; see the notes after the results.", "structure": {"cell": {"a": 7.525, "c": 7.065}, "sites": [["Li", "2c", "1/3", "2/3", 0], ["Pu", "1a", 0, 0, 0], ["At", "6k", 0.3359, 0, 0.2541]], "relaxed_in": "r²SCAN+rVV10", "starting_structure": "a guess, made by putting other elements into a structure that a learned potential had relaxed, and scaling its cell"}, "values": {"is_altermagnet": false, "largest_spin_moment_within_a_sphere_μB": 4.53}, "ground_state": {"method": "r²SCAN+rVV10", "program": "dft", "energy_above_hull_meV_per_atom": 18, "magnetic_order": "antiferromagnetic"}, "notes_on_the_results": {"notes": ["In the calculated order, spins are parallel out to 7.06 Å, and opposed in 2/3 of the Pu–Pu pairs at 7.52 Å and in 2/3 at 10.32 Å. The real crystal's pattern can be another.", "It isn't an altermagnet, since a translation takes one spin's atoms to the other's, which makes the two spins' bands the same at every k-point. None of the orders that were searched is one.", "The remaining notes are on the crystal's structure and ground state.", "In its magnetic order, a distortion strains the crystal by up to 0.8% and shifts atoms by up to 0.02 Å, which is averaged out in the structure that is given.", "In r²SCAN+rVV10, a gap as narrow as this crystal's is often half the real one, or less."]}}